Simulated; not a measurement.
{"formula": "NaAcOBr2", "space_group": "P4/nmm", "property": "effective masses", "method": {"name": "r²SCAN+rVV10 without spin–orbit coupling or phonons, as the bare bands' conductivity masses, averaged over each edge's carriers at 300 K", "program": "The DFT code and BoltzTraP2 26.3.1", "known_error": "In our tests against HSE06 with spin–orbit coupling, r²SCAN's mean masses were 8% off for the electrons of 12 semiconductors and 13% off for the holes of nine, which were mostly too light."}, "notes": ["A carrier's mass is the harmonic mean over directions.", "The distance to the next band is the least at one k-point, among the states within 0.1 eV of the edge.", "Spin–orbit coupling on its heavy atoms can change the masses markedly.", "Values are capped at 50 mₑ. A heavier mass is only rough, and the interpolation's noise can make it far too light.", "The remaining notes are on the crystal's structure and ground state.", "The gap in r²SCAN+rVV10 is typically 20 to 30% too narrow, by our tests.", "With spin–orbit coupling a gap in r²SCAN+rVV10 is usually too narrow, so it needn't be nearer the real one than the gap without."], "structure": {"origin_choice": 2, "cell": {"a": 4.228, "c": 13.939}, "sites": [["Na", "2c", 0.25, 0.25, 0.4056], ["Ac", "2c", 0.25, 0.25, 0.9084], ["O", "2a", 0.75, 0.25, 0], ["Br", "2c", 0.25, 0.25, 0.1996], ["Br", "2c", 0.25, 0.25, 0.6131]], "relaxed_in": "r²SCAN+rVV10", "starting_structure": "a calculated one from the Alexandria database"}, "values": {"electron_mass_mₑ": 0.67, "electron_masses_by_direction_mₑ": {"in the ab plane": 0.45, "along c": "over 50"}, "electron_density_of_states_mass_mₑ": 1.2, "effective_density_of_conduction_states_at_300_K_per_cm3": 3.3e+19, "conduction_bottom_at": "Γ", "distance_to_the_next_conduction_band_eV": 0.2, "hole_mass_mₑ": 2.8, "hole_masses_by_direction_mₑ": {"in the ab plane": 2.9, "along c": 2.5}, "hole_density_of_states_mass_mₑ": 4.4, "effective_density_of_valence_states_at_300_K_per_cm3": 2.3e+20, "valence_top_at": "Γ", "distance_to_the_next_valence_band_eV": 0.0}, "ground_state": {"method": "r²SCAN+rVV10", "program": "dft", "energy_above_hull_meV_per_atom": 26, "magnetic_order": "none"}, "notes_on_the_results": {"notes": ["Electrons, whose edge lies at Γ: 0.45 mₑ in the ab plane and 1100 along c, with a harmonic mean of 0.67. Their density-of-states mass, with all bands and valleys, is 1.19 mₑ. At the edge's own wavevector, the next band lies 0.20 eV higher. Among the states within 0.1 eV of the edge, that vertical distance is no smaller.", "Two bands meet at the valence top, to within 5 meV."]}, "run_times": {"this_property": ["r²SCAN+rVV10 single point with band energies (10 atoms, 36 k-points, bands at 30 k-points): 14 s on 4 vCPUs (AMD EPYC).", "r²SCAN+rVV10 single point with band energies, 5 runs (10 atoms, 36 k-points): from 13 s (bands at 122 k-points) to 24 s (bands at 320 k-points) on 16 vCPUs (Intel Xeon), summing to 92 s.", "BoltzTraP2, band interpolation and Boltzmann transport (10 atoms, 9 bands, 423 irreducible k-points): 11 s on 4 vCPUs (AMD EPYC).", "Together these used 26 vCPU-minutes."]}}